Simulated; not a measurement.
{"formula": "BaGa4O7", "space_group": "Pmn2_1", "property": "point defect", "of": {"defect": "interstitial H"}, "method": {"name": "HSE06 supercell at one k-point, with the atoms held where r²SCAN left them after a search in PBEsol, and corrected for its size", "program": "VASP 6.6.1, with our DFT code for the band gap and the permittivities, and pydefect 0.10.1 for the correction", "known_error": "Hydrogen's levels were 0.09 eV from measured ones on average in eight semiconductors, though in wide gaps it came out deep where a shallow state is also seen."}, "notes": ["Charges from +1 to −1 were calculated, in a supercell of 96 atoms whose images lie 10.5 Å apart. There, at one mean-value k-point, away from Γ, VASP relaxed eleven defect structures with PBEsol, and then, with r²SCAN, the best at each charge that the defect held. A relaxation stops, often at its first step in the second functional, once it is predicted to gain under 4 meV more in the first or 8 meV in the second, and that gain is counted. One that runs out of steps may have up to 50 meV left. The size correction (after Kumagai and Oba) uses a static permittivity of 10.8 to 15.2 by axis.", "Only its likeliest places were calculated, so a lower one may have been missed. Only the nearest neighbours are listed, so longer bonds may be left out.", "The remaining notes are on the crystal's structure and ground state.", "The gap in r²SCAN is typically 20 to 30% too narrow, by our tests."], "caution": "Some of these results are doubtful; see the notes after them.", "structure": {"cell": {"a": 13.109, "b": 5.237, "c": 4.985}, "sites": [["Ba", "2a", 0, 0.1772, 0], ["Ga", "4b", 0.1172, 0.6782, 0.4955], ["Ga", "4b", 0.249, 0.1871, 0.4841], ["O", "2a", 0, 0.8244, 0.3799], ["O", "4b", 0.1265, 0.7232, 0.8597], ["O", "4b", 0.1282, 0.3399, 0.4109], ["O", "4b", 0.2319, 0.8505, 0.3551]], "relaxed_in": "r²SCAN", "starting_structure": "a calculated one from the Alexandria database"}, "values": {"host_band_gap_eV": 4.58, "stable_charges": [1, -1], "transition_levels": [{"charges": "+1/-1", "above_valence_band_eV": 4.26, "below_conduction_band_eV": 0.32}]}, "ground_state": {"method": "r²SCAN", "program": "our DFT code", "energy_above_hull_meV_per_atom": 37, "magnetic_order": "none"}, "notes_on_the_results": {"notes": ["VASP then ran HSE06 on three of the defect's structures and on the perfect cell, with the atoms held. Those are the states that were stable in r²SCAN or might become so, and the hybrid hasn't tested any other charge. The valence-band top is the perfect cell's highest level, moved by r²SCAN's step from its k-point to the true top, and the gap of 4.6 eV is HSE06's by our DFT code.", "As the Fermi level rises through the gap, the defect's charge goes from +1 to −1. (+1/−1) lies 4.26 eV above the valence-band top and 0.32 eV below the conduction-band bottom. It takes more than one electron at once (negative U), and there the charge 0 lies 0.29 eV higher by a hydrogen-like estimate.", "Counting from the valence-band top, the study from r²SCAN's energies, in the same gap, has (+1/−1) at 4.11 eV.", "At a charge of +1, it has 1 O at 1.08 Å. At a charge of −1, it has 2 Ga at 1.81 to 1.92 Å.", "HSE06 often makes so wide a gap too narrow, by a few tenths of an eV or, in the widest, by over 2 eV, so levels may lie further from one edge or both than is given, and one just inside the true gap may be missed.", "The remaining notes are on the crystal's structure and ground state.", "The crystal lies 37 meV per atom above another structure of this formula, one built by analogy with a form of BaFe₄O₇, in space group P6_3/m."]}, "run_times": {"this_property": ["Our DFT code, r²SCAN single point (24 atoms, 32 k-points): 17 s on 4 vCPUs (AMD EPYC).", "Our DFT code, HSE06 single point (24 atoms, 18 k-points): 84 s on 16 vCPUs (AMD EPYC).", "Our DFT code, r²SCAN single point with band energies (24 atoms, 64 k-points, bands at 4 k-points): 24 s on 4 vCPUs (AMD EPYC).", "Our DFT code, r²SCAN DFPT Γ-point phonons, permittivity and Born charges with their ground state (24 atoms, 32 k-points, further k-points of its own for the field's response): 2.0 min on 16 vCPUs (AMD EPYC).", "pydefect, finite-size charge corrections, 16 runs: 2 to 8 s each on 4 vCPUs (AMD EPYC), summing to 42 s.", "Its runs, timed or not, include those on the perfect crystal, and the semilocal search for the defect's structures."]}}